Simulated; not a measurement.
{"formula": "AgCrSnSe4", "space_group": "Imma", "property": "infrared spectrum", "method": {"name": "r²SCAN, from the harmonic vibrations at Γ and the Born charges, with those charges from Berry phases, and with the electronic permittivity in PBEsol+U (U = 2.8 eV on Cr)", "program": "dft", "known_error": "In our tests of r²SCAN on 200 measured infrared and Raman lines of 41 crystals, half of the frequencies were within 1.6% and nine in ten within 7%, soft ones worst, but no intensity was compared with a measurement; none of those tests was on a magnet."}, "notes": ["By symmetry, the optical modes are 5Ag + 2B1g + 4B2g + 4B3g, seen in Raman spectra alone; 8B1u + 6B2u + 6B3u, seen in infrared spectra alone; and 4Au, seen in neither.", "Only a few kinds of bond are examined in naming a mode's motion, so it may also stretch others.", "The lines are at their harmonic, transverse frequencies. Stability away from Γ wasn't calculated. Intensities are areas, averaged over directions and for a mole of the formula as it's written. A relative one has the largest as 100, and is null where symmetry forbids the line. Brackets give the direction of the field that is absorbed. Only the main shares of the kinetic energy are given.", "The values leave out spin–orbit coupling.", "The remaining notes are on the crystal's structure and ground state.", "r²SCAN can choose the wrong magnetic order, or give one to a crystal that really has none."], "caution": "Some of these results are doubtful; see the notes after them.", "values": {"infrared_active_lines": 20, "strongest_line_cm-1": null}, "structure": {"cell": {"a": 7.699, "b": 7.929, "c": 10.952}, "sites": [["Ag", "4e", 0, 0.25, 0.641], ["Cr", "4c", 0.25, 0.25, 0.25], ["Sn", "4a", 0, 0, 0], ["Se", "8h", 0, 0.0345, 0.2451], ["Se", "8i", 0.2421, 0.25, 0.0158]], "relaxed_in": "r²SCAN", "starting_structure": "a calculated one from the Materials Project"}, "ground_state": {"method": "r²SCAN", "program": "dft", "energy_above_hull_meV_per_atom": 0, "magnetic_order": "antiferromagnetic"}, "notes_on_the_results": {"notes": ["Those differ slightly, which adds to the error of any difference between the runs, and can by itself fail a check.", "HSE06 gave no electronic permittivity. One of its runs stopped before its end. So PBEsol stood in for HSE06, with a U of 2.8 eV on Cr. In our tests PBEsol+U's value was 8 to 34% above HSE06's in seven magnets, and 81% in one with a narrow gap, so it doesn't compare well with another crystal's in HSE06. In PBEsol+U the least direct gap is only 0.12 eV, under our limit of 0.3 eV, below which the response to a field may not be converged. So the spectrum's numbers are only as calculated, and none but the number of lines counts as a value.", "The Born charges, as means over directions and each element's atoms, are 1.06 for Ag, 1.73 for Cr, 3.96 for Sn and −1.69 for Se. A line's dipole needn't follow from the mean Born charges, since their principal values run from 0.84 to 2.98 for Cr, from 2.42 to 6.32 for Sn and from −2.09 to −0.91 for Se.", "The remaining notes are on the crystal's structure and ground state.", "The ground state's band edges weren't searched for again with spin–orbit coupling, so its gap with that may be too wide.", "Without a U, the gap in r²SCAN of a compound with moments on an open d shell can be several times too narrow."]}, "run_times": {"this_property": ["r²SCAN finite-difference Γ-point phonons with their ground state (28 atoms, 72 k-points, spin-polarised): 13 min on 16 vCPUs (AMD EPYC).", "r²SCAN single point with Berry-phase polarisation, 16 runs (28 atoms, 100 k-points, spin-polarised): 63 s to 7.5 min each on 16 vCPUs, summing to 45 min.", "HSE06 single point (28 atoms, 18 k-points, spin-polarised): 3.5 min on 16 vCPUs (Intel Xeon).", "HSE06 DFPT permittivity and Born charges with their ground state, unfinished (28 atoms, 18 k-points, spin-polarised): 15 h on 32 vCPUs (Intel Xeon).", "PBEsol+U single point, 6 runs (28 atoms, 3×3×3 k-mesh, spin-polarised): 24 to 37 s each on 4 vCPUs (AMD EPYC), summing to 3.1 min.", "PBEsol+U single point (28 atoms, 72 k-points, spin-polarised): 21 s on 16 vCPUs (Intel Xeon).", "PBEsol+U search for the lowest filling of the orbitals (28 atoms, 4 k-points, spin-polarised, light settings): 33 s on 4 vCPUs (AMD EPYC).", "PBEsol+U single point with band energies, 3 runs (28 atoms, 72 k-points, spin-polarised): from 18 s (bands at 4 k-points) to 2.4 min (bands at 72 k-points) on 16 vCPUs (Intel Xeon), summing to 3.2 min.", "PBEsol+U DFPT permittivity and Born charges with their ground state (28 atoms, 72 k-points, spin-polarised): 1.9 h on 32 vCPUs (Intel Xeon).", "PBEsol+U DFPT permittivity and Born charges with their ground state (28 atoms, 240 k-points, further k-points of its own for the field's response, spin-polarised): 25 min on 16 vCPUs (Intel Xeon).", "Together these used 566 vCPU-hours."]}}